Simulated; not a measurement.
{"defect": "a dangling bond on Si, backed by three Si", "passivant": "N in place of the Si", "place": "0.8 Å into the Si₀.₇₅Ge₀.₂₅ from interface 2, strained Si₀.₇₅Ge₀.₂₅(001) under SiO₂", "stack": "SiO₂ on strained Si₀.₇₅Ge₀.₂₅(001)", "series": ["one dangling bond's passivants (at H110, a dangling bond on Si, backed by three Si) in a stack of SiO₂ on strained Si₀.₇₅Ge₀.₂₅(001), by the passivant", "N in place of the Si on the dangling bonds in a stack of SiO₂ on strained Si₀.₇₅Ge₀.₂₅(001)", "N in place of the X (X is the site's own atom), at the dangling bond that H110 leaves in a stack of SiO₂ on Si(001) (model 3), and in stacks of the same bonding, by the channel's share of Ge"], "model": "The clean cell has 208 atoms and is 10.9 × 10.9 Å in the plane. It repeats 18 Å of Si₀.₇₅Ge₀.₂₅ and 12 Å of amorphous SiO₂, with no vacuum. In the plane the Si₀.₇₅Ge₀.₂₅ has r²SCAN's lattice constant of Si (a = 5.444 Å). The alloy is ordered, but its atoms that bond to the film's anions are all Si, and so are those that bear H. Its band edges are those of a 16-atom cell of another order, which in r²SCAN lay within 0.06 eV (about 10% of the gap) of the mean of six random 64-atom ones. The film is one small, fully bonded network of about 2.2 g/cm³, which stands in for the glass. The channel's atoms with one, two and three bonds to O number 2, 5 and 2 at interface 1, and 2, 5 and 0 at interface 2. The cell has the bonds of a model of SiO₂ on Si(001). That is one of 48 networks that were annealed by switching bonds under a model of springs, with six H atoms on chosen sorts of site. The learned potential PET-MAD relaxed the lowest, and r²SCAN chose among eight for a low energy, a clean gap, a small field in the channel and a usual density. The cell was aged until 47 anneals and pushes with PET-MAD proposed nothing that r²SCAN put 0.01 eV lower. r²SCAN then relaxed its atoms and its period. A real interface has many local structures, and this is only one. The disorder of so small a cell leaves a built-in field of about 0.5 V/nm in the film, in HSE06, which shifts its levels with depth. The alloy's order has two planes of pure Si and two of half Ge in turn, which a trend with depth will follow. The three planes beside interface 2 have no Ge.", "method": "Plane-wave PAW DFT in our DFT code, with waves that fade out about a cutoff of 510 eV and end at 561, the one k-point (¼, ¼, ¼) and 0.01 eV of Gaussian smearing. The meta-GGA r²SCAN and the screened hybrid HSE06 each relaxed all the atoms, at a fixed lattice. The learned potential PET-MAD, which knows no charge, relaxed 12 starts of the bare defect and 16 with the passivant, and proposed their forms. Rough neutral single points, and then the relaxed states' orbitals, suggested which charges could be stable with the Fermi level between about -1.6 and 2.5 eV on HSE06's scale below. No charge past ±4 was tried, nor past ±2 in a cell that differs from the clean one only by an O atom or an added H. r²SCAN relaxed the likeliest forms, and any that were built by rule, with the charge +1, 0 or −1 when bare and +1, 0, −1 or −2 with the passivant. HSE06 relaxed the lowest of them, and further starts. Each charge's lowest state was then solved again with a free spin and a search for lower electronic states. A charge counts only if it stays at the defect, and its periodic images are removed by this study's own solution of Komsa and Pasquarello's model for layered dielectrics. The single points are only of the charges that HSE06 holds. So small a cell can't show a shallow level. A layer's band edges are calculated apart, in the same functional on a k-mesh, and lined up by the potential at its inner atoms. They are the bulk material's, and lack a thin layer's confinement, though a monolayer's are those of the lone sheet. A crystal's have r²SCAN's shift from spin–orbit coupling, which nothing else has, and a glass's lie in the tails of its bands. No energy has vibrations or temperature.", "known_errors": "Against 10 measured activation energies of H₂'s reaction with dangling bonds and of the H's loss, with zero-point terms, HSE06 was 0.35 eV off on average (16% of their size). That missed our marks, but beat predicting no change between like cases. The others' mean misses were: HISS 0.36 eV (17%), r²SCAN 0.39 eV (18%). At the Si and Ge of a channel, its barriers counted from H₂ in the gas were on average 0.33 eV too low (21%), and its energies to free an H atom 0.48 eV too high (18%). Some of the measured barriers count from H₂ dissolved in the oxide, which could move that first error by 0.1 eV (6%) either way. Those are all in Si, SiGe, SiC or SiO₂, and no other material's, passivant's or step's energy was checked. r²SCAN's anharmonic X–H stretches were on average 2.6% from 12 measured ones, some of them on free surfaces. That failed our check, as it did no better between like cases than predicting no change. Against 10 measured levels of dangling bonds at Si and SiC under SiO₂, HSE06 was 0.58 eV off on average (28% of the gap). That failed our check, as it did no better between like cases than predicting no change. On Si its +1/0 levels were on average 0.31 eV too low (28%), and its 0/−1 levels 0.13 eV too high (12%). On SiC those of a C adatom over a second-layer C, which may not be the measured centre, were 2.01 eV too high (62%). Against 46 measured levels of main-group defects in bulk crystals, placed in the middle of such stacks' channels, HSE06 gave a value for 43, and was 0.13 eV off on average (7% of the gap). That missed our marks, but beat predicting no change between like cases. Against 24 measured levels of transition metals placed likewise, HSE06 was 0.18 eV off on average (13% of the gap). That passed our check. Against 9 measured levels in insulators, which are less surely assigned, HSE06 gave a value for 7, and was 0.54 eV off on average (8% of the insulator's calculated gap), mostly too low. That missed our marks, but beat predicting no change between like cases. Against 36 measured valence offsets at insulators, HSE06 was 0.73 eV off on average (36% of their size), mostly too low. That missed our marks, but beat predicting no change between like cases. HSE06's isotropic hyperfine couplings were a median of 22% from 9 measured ones. That missed our marks, but beat predicting no change between like cases. A 4×4 k-mesh moved r²SCAN's formation energies of seven defects by up to 0.03 eV (about 1%) in a stack on Si that is 12 Å wide, and a Si vacancy's by 0.18 eV (about 5%) in one of 11 Å. The search for forms had one round unless the method says two, and it can miss a lower one, above all in a glass. After one round, a harder search put some charge over 0.1 eV lower in r²SCAN in 18 of 70 random defects, by 0.55 eV on average (19% of those formation energies) and up to 1.3. After two, a third round did so in 8 of 50 others, by 0.47 eV on average (23% of those formation energies) and up to 1.0. A state with fewer than two unpaired electrons had our DFT code's light search for lower electronic states, and its standard one lowered none of 180 such states. In 139 defects, VASP's r²SCAN levels on the same structures differed by 0.02 eV on average (0.8% of the first layer's HSE06 gap). In 73 cases drawn at random, a wider search from another seed found a passivated form over 0.1 eV lower in r²SCAN for 21, by up to 3.44 eV (74% of its binding energy). In 69 cases, VASP's r²SCAN binding energy on the same structures differed by 0.03 eV on average (0.5%).", "notes": ["At a level outside the gap of Si₀.₇₅Ge₀.₂₅, one of the two charges would in time give its carrier to those bands. It stays at the defect here, since this thin cell's gap is wider or its own atoms hold it.", "With the passivant: In HSE06's charge −1 the unpaired carrier is diffuse, with 57% of its spin near the defect and at most 15% on any atom, and the level 0/−1 lies near or past a band edge. So that may be a shallow state which this small cell confines, and whose depth it can't give."], "conventions": "Edges, levels and orbitals count from each functional's own valence edge of Si₀.₇₅Ge₀.₂₅, where that layer comes nearest to the bare defect. A built-in field makes that edge vary with depth, which moves any energy that changes the charge. A binding energy is what it takes to remove the passivant, and a reaction energy is negative where passivation gives energy off. A solid element has its r²SCAN structure, a dense k-mesh, and no spin unless it's Cr, Mn, Fe, Co or Ni. An energy at an edge or at mid-gap has the Fermi level there in Si₀.₇₅Ge₀.₂₅, and each defect in its lowest held charge. Atoms keep their numbers in the clean stack, added ones follow those, and z runs across the layers. Each near atom is at its periodic image nearest the defect, so a bond may cross the cell's edge. An IAO charge is an atom's charge in our DFT code's intrinsic atomic orbitals.", "band_edges_eV": {"HSE06": {"Si₀.₇₅Ge₀.₂₅": {"valence": 0.0, "conduction": 0.91}, "amorphous SiO₂": {"valence": -4.39, "conduction": 3.08}}, "HISS": {"Si₀.₇₅Ge₀.₂₅": {"valence": 0.0, "conduction": 1.17}, "amorphous SiO₂": {"valence": -4.91, "conduction": 3.64}}, "TASK": {"Si₀.₇₅Ge₀.₂₅": {"valence": 0.0, "conduction": 0.84}, "amorphous SiO₂": {"valence": -4.13, "conduction": 4.37}}, "r²SCAN": {"Si₀.₇₅Ge₀.₂₅": {"valence": 0.0, "conduction": 0.57}, "amorphous SiO₂": {"valence": -3.77, "conduction": 2.59}}, "G₀W₀ from HSE06, in the bulk crystal, on HSE06's scale, with no like correction to the defect's levels": {"known_error": "G₀W₀'s edges aren't shown to be better than the hybrids'. It has no vertex terms or vibrations, its gap of Si is 1.41 eV, or 26% over the 1.12 measured at room temperature, and a start from r²SCAN made seven crystals' gaps 6 to 15% narrower.", "Si₀.₇₅Ge₀.₂₅": {"valence": -0.55, "conduction": 0.63}}}, "reaction_energy_at_mid-gap_eV": {"exchanging atoms with N₂ molecules and Si": {"HSE06": -0.25, "HISS": -0.08, "r²SCAN": -0.39}}, "effect on the gap of Si₀.₇₅Ge₀.₂₅": {"bare, it has a deep level in the gap; with the passivant, it is neutral across the gap": ["HSE06", "HISS", "TASK", "r²SCAN"]}, "lowest_held_charges_as_the_Fermi_level_rises_through_that_gap": {"bare": {"HSE06": ["0", "−1"], "HISS": ["0", "−1"], "TASK": ["0", "−1"], "r²SCAN": ["0", "−1"]}, "passivated": {"HSE06": ["0"], "HISS": ["0"], "TASK": ["0"], "r²SCAN": ["0"]}}, "charge_transition_levels_eV": {"bare": {"+1/0": {"HSE06": -0.31, "HISS": -0.24, "TASK": -0.58}, "0/−1": {"HSE06": 0.68, "HISS": 1.0, "TASK": 0.53, "r²SCAN": 0.44}}, "passivated": {"0/−1": {"HSE06": 1.09, "HISS": 1.42, "TASK": 0.99}, "−1/−2": {"HSE06": 1.44, "HISS": 1.62, "TASK": 1.22}}}, "agreement_of_the_functionals": {"all_give_the_reaction_with_the_elements_one_sign": true}, "bare_at_mid-gap_in_HSE06": [{"charge": "0", "net_spin_moment_mu_B": 1, "atoms": [{"atom": "Si7", "bonds_angstrom": {"Si15": 2.346, "Si16": 2.351, "Si8": 2.411}, "bond_angles_degrees": [109.3, 109.7, 110.1], "iao_charge": -0.02, "iao_charge_in_the_clean_stack": 0.1}], "largest_move_of_a_host_atom_angstrom": {"within 5 Å": 0.09, "beyond": 0.06}, "hirshfeld_spins": {"Si7": 0.56}, "hyperfine_couplings_MHz": [{"atom": "Si7", "isotope": "Si-29", "isotropic": -278.1, "principal_values": [-415.8, -210.5, -208.0]}, {"atom": "Si23", "isotope": "Si-29", "isotropic": -43.3, "principal_values": [-47.4, -42.2, -40.4]}, {"atom": "Si24", "isotope": "Si-29", "isotropic": -38.6, "principal_values": [-42.5, -37.6, -35.8]}, {"atom": "Si8", "isotope": "Si-29", "isotropic": -15.1, "principal_values": [-25.7, -10.8, -8.6]}], "localised_orbitals": [{"eV": -0.5, "spin": "up", "filling": 1.0, "share_on_the_near_atoms": 0.47, "largest_shares": {"Si7": 0.24}}, {"eV": 0.91, "spin": "down", "filling": 0.0, "share_on_the_near_atoms": 0.67, "largest_shares": {"Si7": 0.34, "Si8": 0.06}}], "included_correction_for_periodic_images_eV": 0.0}], "passivated_in_HSE06": [{"charge": "0", "net_spin_moment_mu_B": 0, "atoms": [{"atom": "N209", "bonds_angstrom": {"Si15": 1.86, "Si8": 1.864, "Si16": 1.867}, "bond_angles_degrees": [116.2, 117.3, 117.7], "iao_charge": -0.95}], "new_bonds_angstrom": {"Si8–N209": 1.86, "Si15–N209": 1.86, "Si16–N209": 1.87}, "largest_move_of_a_host_atom_angstrom": {"within 5 Å": 0.41, "beyond": 0.45}, "included_correction_for_periodic_images_eV": 0.0, "near_atoms_angstrom": {"N209": [0.0, 0.0, 0.0], "Si15": [-1.66, 0.59, 0.6], "Si8": [1.27, 1.32, -0.35], "Si16": [0.62, -1.64, 0.64], "O185": [1.52, 1.82, -1.94], "Si23": [-0.76, 2.04, 2.2], "Si24": [2.1, -0.72, 2.18], "Si11": [3.33, 0.61, 0.69], "Si14": [0.63, 3.29, 0.84], "Si32": [0.7, 0.68, 3.48], "O175": [-2.37, -2.35, -1.52], "Si20": [-3.27, -0.73, 1.92], "Si21": [-0.63, -3.25, 2.03], "Si4": [-3.54, 1.68, -0.63], "Si6": [1.72, -3.6, -0.42], "O186": [-0.52, -2.28, -3.36], "O161": [-3.01, 2.46, -1.97]}}, {"charge": "−1", "net_spin_moment_mu_B": 1, "atoms": [{"atom": "N209", "bonds_angstrom": {"Si8": 1.838, "Si15": 1.857, "Si16": 1.896}, "bond_angles_degrees": [114.5, 117.9, 118.8], "iao_charge": -0.99}], "new_bonds_angstrom": {"Si8–N209": 1.84, "Si15–N209": 1.86, "Si16–N209": 1.9}, "largest_move_of_a_host_atom_angstrom": {"within 5 Å": 0.42, "beyond": 0.38}, "hirshfeld_spins": {"Si16": 0.15, "Si15": 0.08, "N209": 0.06, "Si21": 0.06}, "hyperfine_couplings_MHz": [{"atom": "Si16", "isotope": "Si-29", "isotropic": -272.5, "principal_values": [-287.5, -266.9, -262.9]}, {"atom": "Si15", "isotope": "Si-29", "isotropic": -106.1, "principal_values": [-113.5, -103.3, -101.6]}, {"atom": "N209", "isotope": "N-14", "isotropic": 107.2, "principal_values": [105.7, 106.6, 109.4]}, {"atom": "Si30", "isotope": "Si-29", "isotropic": -58.9, "principal_values": [-66.2, -56.4, -54.1]}], "localised_orbitals": [{"eV": 1.04, "spin": "up", "filling": 1.0, "share_on_the_near_atoms": 0.53, "largest_shares": {"Si16": 0.12, "Si15": 0.07, "Si21": 0.06, "N209": 0.06}}], "included_correction_for_periodic_images_eV": 0.01}, {"charge": "−2", "net_spin_moment_mu_B": 0, "atoms": [{"atom": "N209", "bonds_angstrom": {"Si8": 1.677, "Si15": 1.685}, "bond_angles_degrees": [131.9], "iao_charge": -1.09}], "new_bonds_angstrom": {"Si8–N209": 1.68, "Si15–N209": 1.68}, "largest_move_of_a_host_atom_angstrom": {"within 5 Å": 0.51, "beyond": 0.16}, "localised_orbitals": [{"eV": 0.92, "spin": "both", "filling": 1.0, "share_on_the_near_atoms": 0.55, "largest_shares": {"Si16": 0.3, "N209": 0.09, "Si6": 0.06, "Si21": 0.05}}], "included_correction_for_periodic_images_eV": 0.12}], "higher_forms_with_the_passivant": {"charge 0": {"r²SCAN": [{"eV_higher": 0.34, "net_spin_moment_mu_B": 0, "new_bonds_angstrom": {"Si8–O154": 1.84, "Si15–N209": 1.67, "Si16–N209": 1.67}}]}, "charge −2": {"r²SCAN": [{"eV_higher": 0.19, "net_spin_moment_mu_B": 0, "new_bonds_angstrom": {"Si8–N209": 1.69, "Si16–N209": 1.7}}]}}, "charges_tried_and_not_held_with_the_passivant": {"HSE06": {"+1": "a hole lay in the stack's own filled states, wholly or in part"}, "r²SCAN": {"+1": "a hole lay in the stack's own filled states, wholly or in part", "−1": "an electron lay in the stack's own empty states, wholly or in part"}}, "run_times": ["r²SCAN relaxation in our DFT code, 10 runs (207 to 208 atoms): 37 to 139 s each on 16 vCPUs (AMD EPYC).", "search of the defect's forms with the learned potential PET-MAD, 2 runs (207 atoms): 106 to 152 s each on 16 vCPUs (AMD EPYC).", "r²SCAN single point with a search for lower states in our DFT code, 6 runs (207 to 208 atoms): 78 to 236 s each on 16 vCPUs (AMD EPYC).", "r²SCAN rough single points on the proposed forms in our DFT code, 3 runs (207 atoms): 39 to 88 s each on 16 vCPUs (AMD EPYC, Intel Xeon 6975P-C).", "HSE06 relaxation in our DFT code, 3 runs (207 to 208 atoms): 174 to 420 s each on 16 vCPUs (AMD EPYC).", "HSE06 single point with a search for lower states in our DFT code, 4 runs (207 to 208 atoms): 29 to 34 s each on one H100.", "HSE06 relaxation in our DFT code (207 atoms): 17 s on one H200.", "HSE06 single point with a search for lower states in our DFT code, 3 runs (207 atoms): 27 to 39 s each on one H200.", "HISS single point with a search for lower states in our DFT code, 4 runs (207 to 208 atoms): 49 to 67 s each on one H200.", "TASK single point with a search for lower states in our DFT code, 4 runs (207 to 208 atoms): 84 to 272 s each on 16 vCPUs (AMD EPYC).", "r²SCAN relaxation in our DFT code, 14 runs (207 to 208 atoms): 11 to 20 s each on one H100.", "r²SCAN single point with a search for lower states in our DFT code, 2 runs (207 atoms): 11 s each on one H100.", "HSE06 relaxation in our DFT code, 5 runs (207 atoms): 16 to 38 s each on one H100.", "HISS single point with a search for lower states in our DFT code, 3 runs (207 atoms): 44 to 45 s each on one H100.", "TASK single point with a search for lower states in our DFT code, 3 runs (207 atoms): 11 to 13 s each on one H100."]}